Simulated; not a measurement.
{"material": "amorphous Si₇₀P₁₆Mg₁₄ oxide", "nominal_atomic_percent": {"Mg": 4.76, "O": 65.99, "P": 5.44, "Si": 23.81}, "how_its_cells_were_made": "The learned potential PET-MAD-S 1.6 cooled 6 melts of about 100 atoms (starting temperature 3600 to 4400 K) at 79 to 96 K/ps, with its pressure corrected to DFT's, to 45% of their starting temperature, and then to 300 K in a few ps. VASP, in r²SCAN+rVV10 without spin, then relaxed each glass's atoms and volume at 0 K. Springs kept the hot anions from pairing. So fast a quench leaves more disorder than a real glass has, and the composition may really crystallise or unmix.", "cell": "Number 4 of 6. One cell's values scatter about the glass's.", "atoms_in_the_cell": {"Mg": 5, "O": 66, "P": 6, "Si": 23}, "structure": {"method": "A learned potential's quench, last relaxed in r²SCAN+rVV10 by our DFT code.", "cubic_cell_side_angstrom": 11.159, "positions_angstrom": {"Mg": [[8.62, 3.56, 7.22], [9.44, 10.28, 8.99], [2.06, 10.69, 8.31], [8.48, 2.5, 10.58], [8.54, 3.48, 2.93]], "O": [[6.94, 7.63, 10.19], [9.33, 6.39, 9.73], [5.66, 4.01, 5.07], [2.75, 4.55, 2.0], [2.74, 6.22, 8.83], [5.16, 4.61, 0.82], [2.31, 3.77, 8.26], [6.03, 9.77, 9.02], [1.86, 1.32, 7.13], [10.56, 1.91, 7.41], [7.2, 4.83, 7.39], [4.07, 2.26, 3.99], [7.4, 2.02, 6.48], [4.53, 5.29, 7.31], [8.67, 9.93, 7.37], [4.02, 6.87, 1.27], [1.65, 5.71, 6.64], [6.63, 3.08, 10.75], [0.45, 9.82, 3.77], [10.63, 0.41, 0.63], [9.74, 5.12, 2.82], [7.1, 4.77, 3.16], [8.86, 9.92, 2.02], [0.65, 3.29, 5.88], [5.36, 0.23, 11.04], [2.05, 8.11, 2.33], [2.49, 3.68, 10.81], [7.2, 7.96, 3.04], [6.29, 10.89, 6.35], [8.94, 6.74, 4.64], [6.37, 9.46, 1.23], [10.78, 1.15, 3.03], [0.19, 10.96, 8.81], [0.35, 4.91, 9.73], [3.77, 9.49, 0.87], [4.8, 1.96, 6.48], [3.16, 3.94, 5.88], [2.25, 8.7, 8.44], [2.19, 7.75, 10.78], [11.04, 5.55, 4.87], [9.2, 2.84, 5.16], [9.24, 9.54, 10.65], [10.31, 5.01, 7.38], [6.12, 1.13, 8.64], [6.09, 7.23, 7.86], [0.72, 2.8, 1.39], [7.48, 5.34, 0.14], [9.11, 3.79, 9.21], [0.3, 0.81, 5.35], [4.73, 0.11, 2.48], [5.67, 5.16, 9.59], [7.47, 8.82, 5.4], [4.71, 5.49, 3.33], [10.85, 7.36, 3.21], [3.73, 11.16, 8.95], [8.5, 7.53, 0.99], [8.54, 0.24, 5.18], [6.36, 6.4, 4.94], [0.59, 2.32, 9.71], [4.34, 7.93, 9.69], [7.36, 1.97, 3.79], [0.04, 9.13, 1.24], [9.26, 2.56, 1.3], [2.22, 0.51, 3.47], [9.25, 1.11, 9.49], [3.21, 1.99, 1.54]], "P": [[6.01, 5.13, 4.09], [10.11, 6.15, 3.81], [8.15, 1.74, 5.04], [6.24, 4.5, 10.86], [0.65, 1.83, 6.46], [2.84, 7.64, 9.31]], "Si": [[5.96, 5.59, 7.95], [2.99, 8.09, 1.01], [7.5, 7.52, 4.52], [4.34, 3.03, 5.37], [6.07, 1.18, 7.04], [10.76, 1.28, 8.98], [9.95, 10.07, 0.77], [5.08, 10.42, 1.13], [10.04, 5.06, 9.08], [3.59, 1.19, 2.89], [5.86, 8.19, 9.13], [0.68, 0.27, 3.86], [8.14, 6.78, 10.78], [0.35, 4.88, 6.26], [7.77, 10.22, 6.15], [7.73, 8.77, 1.75], [4.12, 5.38, 1.81], [10.63, 1.76, 1.53], [2.96, 4.92, 7.29], [0.56, 8.64, 2.65], [1.45, 3.7, 9.6], [5.21, 11.15, 9.43], [2.26, 3.23, 1.17]]}}, "density": {"method": "The volume that VASP's r²SCAN+rVV10 gave after the learned potential's quench.", "known_error": "It was 4% from the measured density (root mean square) in 45 oxide glasses and dense films.", "g_per_cm3": 2.4}, "thermal_conductivity": {"method": "Calculated by the harmonic theory of Allen and Feldman, in r²SCAN+rVV10 without spin, by our plane-wave PAW DFT code. That relaxed the cell's atoms again at its volume, to 0.003 eV/Å, and found its force constants by perturbation theory, at 500 eV and Γ. They were interpolated to 4×4×4 wavevectors, with the long-ranged forces of the Born charges. A mode's diffusivity sums its couplings to the others by the heat flux, and we gave that sum's delta function a Gaussian's standard deviation of 1.5 meV, which is four spacings of the lower half of the modes. The modes have Bose–Einstein statistics, and the structure is frozen at every temperature. Anharmonicity, the long free paths of sound waves, any electrons' heat and a film's interfaces are left out.", "known_error": "It usually reads low, and it failed its check on films. For about 55 bulk oxide glasses at room temperature, it gave a median 0.8 of the measured value, and 0.65 to 1.1 for eight in ten. About a quarter of those were measured as diffusivities, which we multiplied by our own heat capacities. For 19 oxide and nitride films the median was 0.8 too, but that range was 0.5 to 1.6, and it predicted the changes between one laboratory's films no better than assuming none. In–Zn and In–Ga–Zn oxides read 0.45 to 0.75, and no oxide of Hf or Zr could be checked. Other temperatures are nearly unchecked, and the cold values can be much lower still, as Si₃N₄'s was at 100 K.", "at_300_k_w_per_m_k": 0.898, "along_x_y_and_z_at_300_k_w_per_m_k": [0.872, 0.97, 0.852], "by_temperature_w_per_m_k": {"100 K": 0.449, "150 K": 0.622, "200 K": 0.744, "250 K": 0.832, "300 K": 0.898, "400 K": 0.99, "500 K": 1.05, "600 K": 1.09}}, "dielectric_response": {"method": "Perturbation theory in r²SCAN+rVV10 by our DFT code, on a shifted 2×2×2 mesh, with the ions' part from the harmonic modes at Γ. One soft mode can dominate that part in a cell.", "known_error": "These weren't themselves checked against measurements. In 356 oxide cells both constants were a median 2% above those of a method in VASP, whose static constant erred by about 25% against measured oxides. That one was 1.6 to 1.8 times too high for five of nine films with much La or Zr, and only 0.4 to 0.6 of the four highest measured constants, those of Nb₂O₅, SrTa₂O₆, LaLuO₃ and a bismuth borate.", "electronic_dielectric_constant": 2.26, "static_dielectric_constant": 5.04, "mean_born_charges_e": {"Mg": 2.0, "O": -1.61, "P": 3.45, "Si": 3.27}}, "run_times": ["r²SCAN+rVV10 relaxation, perturbation theory with a field and Allen–Feldman sums in our DFT code (100 atoms): 401 s on 16 vCPUs (AMD EPYC)."]}